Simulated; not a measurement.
{"formula": "BaPtTaO6", "space_group": "P312", "property": "electric field gradients and quadrupole couplings", "method": {"name": "r²SCAN", "program": "dft", "known_error": "In our tests on 74 crystals, none a known magnet or with a U, 83 quadrupole couplings lay typically 10% from the measured ones, but small ones can be far off, and in four salts with nearly degenerate d orbitals Fe's Mössbauer splittings were mostly 1.6 to 3 times too large."}, "notes": ["The gradients are for atoms at rest. Vzz is the tensor's principal value of largest size. A coupling is the size of eQVzz/h, for the isotope's tabulated quadrupole moment Q (Stone, IAEA, INDC(NDS)-0833, 2021).", "Spin–orbit coupling is left out, which can move the gradients at and beside Pt and Ta. In our tests it moved some heavy elements' by next to nothing, and Bi's in Bi₂Se₃ by over half.", "The remaining notes are on the crystal's structure and ground state.", "Without a U, r²SCAN can turn an insulating oxide or halide with moments into a metal.", "The magnetic orders were compared without spin–orbit coupling, which is strong on Pt, and can change which is lowest.", "r²SCAN can give a metal moments that are too large, or that the real one lacks, and can choose the wrong order."], "caution": "Some of these results are doubtful; see the notes after them.", "structure": {"cell": {"a": 5.31, "c": 5.761}, "sites": [["Ba", "1a", 0, 0, 0], ["Pt", "1d", "1/3", "2/3", 0.5], ["Ta", "1f", "2/3", "1/3", 0.5], ["O", "6l", 0.3823, -0.0009, 0.6915]], "relaxed_in": "r²SCAN", "starting_structure": "a calculated one from the Alexandria database"}, "values": {"sites": {"Ba": {"Vzz_1e21_V_per_m2": -10.5, "asymmetry": 0.03, "isotope": "137Ba", "quadrupole_coupling_size_MHz": 59.8, "highest_NQR_line_MHz": 29.9}, "Pt": {"Vzz_1e21_V_per_m2": null}, "Ta": {"Vzz_1e21_V_per_m2": 15.9, "asymmetry": 0.05, "isotope": "181Ta", "quadrupole_coupling_size_MHz": 1217, "highest_NQR_line_MHz": 261}, "O": {"Vzz_1e21_V_per_m2": 11.1, "asymmetry": 0.17, "Vzz_axis": "towards a neighbouring Pt", "isotope": "17O", "quadrupole_coupling_size_MHz": 6.88, "highest_NQR_line_MHz": 2.05}}}, "ground_state": {"method": "r²SCAN", "program": "dft", "energy_above_hull_meV_per_atom": 113, "magnetic_order": "ferromagnetic", "kind_of_order_is_decided_in_this_method": false}, "notes_on_the_results": {"notes": ["In 10²¹ V/m², Vzz comes out as −19.4 (asymmetry 0.14) at Pt. That isn't given as a value, since it's what is left of large parts that cancel, on which our codes have disagreed.", "By Löwdin's projections, O's p orbital along the axis of Vzz holds 1.47 electrons, and the two across it 1.72 each on average. These counts move charge from anions to cations, so they compare only between sites with like neighbours, and to about 0.03 electron. In our tests such counts followed large changes of a gradient, but not always those of about 10%.", "At Ba and Ta, a coarser mesh of k-points may change the gradient by up to a quarter, or by 0.04 × 10²¹ V/m² where it is small.", "The gradients are those of the magnetic state, whose order, uneven filling of the orbitals or slight distortion can give a site a gradient or an asymmetry that the structure's symmetry forbids. Where it makes a site's atoms differ, the largest is given. Vzz runs from +9.4 to +11.1 at O. An NQR line leaves out the hyperfine field of that order, which would split it.", "The remaining notes are on the crystal's structure and ground state.", "The magnetic order is undecided, since the lowest states are too close to rank with confidence.", "A distortion to a lower symmetry strains the crystal by up to 1.0% and shifts atoms by up to 0.04 Å, which is averaged out in the structure that is given.", "Spin–orbit coupling takes the ground state's density of states at the Fermi level from 0.15 to 0.25 per eV per atom."]}, "run_times": {"this_property": ["r²SCAN single point with electric field gradients, 2 runs (9 atoms, spin-polarised): 89 s (1,440 k-points) and 2.4 min (2,688 k-points) on 16 vCPUs (AMD EPYC).", "r²SCAN single point (9 atoms, 700 k-points, spin-polarised): 51 s on 16 vCPUs (AMD EPYC).", "Together these used 75 vCPU-minutes."]}}